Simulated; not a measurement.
{"formula": "Ni4Cu3Ga2", "space_group": "P-3m1", "property": "optical response and colour of a metal", "method": {"name": "r²SCAN", "program": "dft", "known_error": "In our tests on 21 metals, its reflectance near 633 nm missed the measured one by 4 percentage points in the median, but by 19 to 28 in copper, TiN and AuAl₂, and in an earlier test by 38 in VN."}, "notes": ["The spectrum is that of independent particles, without local fields or spin–orbit coupling. The free electrons' damping isn't calculated, but taken as 0.1 eV. The transitions between bands are smeared by 0.1 eV, and their lifetimes, which would smooth peaks and dips, are left out.", "A reflectance is a flat surface's at normal incidence, and the colour is that of its mirror reflection in daylight. They and ε are means over polarisations. The film is free-standing and has that mean ε, and the sunlight is AM1.5G. The sphere is far smaller than the wavelength, and a value for a range is a mean over photon energy.", "r²SCAN puts the filled d bands of Cu too high, so any transitions from them begin too low, in a true metal by some tenths of an eV.", "The lowest plasmon is taken as the first energy at which ε₁ rises through zero with an ε₂ under 2, or under 5 if that zero is sharp. The strongest peak of energy loss can lie far higher. Over 8 eV ε₁ often grazes zero, so the plasmon can be many eV wide, and another zero could have counted. Its energy hasn't been tested against measurement."], "structure": {"cell": {"a": 3.986, "c": 7.43}, "sites": [["Ni", "2c", 0, 0, 0.3277], ["Ni", "2d", "1/3", "2/3", 0.1105], ["Cu", "1a", 0, 0, 0], ["Cu", "2d", "1/3", "2/3", 0.4487], ["Ga", "2d", "1/3", "2/3", 0.7804]], "relaxed_in": "r²SCAN", "starting_structure": "a calculated one from the Alexandria database"}, "values": {"unscreened_plasma_energy_of_free_electrons_eV": 5.25, "least_unscreened_plasma_energy_over_polarisations_eV": 3.62, "polarisation_of_plasmon_and_onset": "across c", "lowest_plasmon_eV": 14.96, "interband_onset_eV": null, "reflectance_percent": {"450 nm": 48, "550 nm": 56, "633 nm": 60, "650 nm": 61}, "permittivity_at_633_nm": {"ε1": -6.9, "ε2": 14}, "interband_ε2": {"0.5 eV": 76, "0.75 eV": 72, "1 eV": 34, "1.25 eV": 22, "1.5 eV": 19, "2 eV": 14, "3 eV": 8.5, "5 eV": 7.4}, "plasmonic_quality_−ε1/ε2_at_633_nm": 0.48, "colour_CIELAB": {"L*": 80, "a*": 1, "b*": 8, "C*": 8}, "sunlight_absorbed_by_an_opaque_piece_percent": 35, "daylight_through_a_10_nm_film_percent": 33, "width_of_hyperbolic_range_eV": 0.0, "absorption_of_a_small_sphere_in_water_um2_per_um3": {"400 to 700 nm": 24, "700 to 1350 nm": 5.0}, "mean_interband_ε2_from_800_to_2500_nm": 43}, "ground_state": {"method": "r²SCAN", "program": "dft", "energy_above_hull_meV_per_atom": 40, "magnetic_order": "none"}, "notes_on_the_results": {"notes": ["The free electrons' plasma energy is 5.25 eV (5.9 across c and 3.6 along c). The plasmon is given for light polarised across c, where the crystal conducts best. That polarisation's ε₁ first rises through zero at 3.70 eV, but with an ε₂ of 6.4 that is too damped to count as a plasmon. The lowest zero that is sharp, or has little loss, is the plasmon at 14.96 eV.", "Up to 8 eV, the mean ε₂ of the transitions between bands has a local peak of 8.2 at 4.5 eV. For light polarised across c, the ε₂ of the transitions between bands is already over 1 at 0.3 eV, the lowest energy that is looked at, so no onset is given. A clear window, in which it stays under 1 just above the plasmon, is looked for only where the plasmon lies under 5 eV.", "Between 0.5 and 5 eV, a small sphere of it in water absorbs with its most prominent peak at 3.68 eV, where its cross-section for each volume is 45 μm² per μm³ and ε is −0.10 + 6.4i for the polarisation that absorbs most. By 5 eV that cross-section has risen further, to 57. The sphere's plasmon needs ε₁ near −3.5 and a small ε₂.", "From 3.33 eV to 3.70 eV, ε₁ is negative for one polarisation and positive for another, and that is the widest of several such stretches. But to count as hyperbolic it has to be larger in size than ε₂ in both, and no such range is 0.05 eV wide. Within that stretch it comes nearest at 3.48 eV, where ε is −0.81 + 6.9i across c and 0.87 + 7.4i along c.", "The remaining notes are on the crystal's structure and ground state.", "The crystal's relaxation began in space group C2/m with 9 atoms in the primitive cell, and ended within 0.03 Å of the higher symmetry of space group P-3m1."]}, "run_times": {"this_property": ["r²SCAN single point with independent-particle optics (9 atoms, 576 k-points, 144-point k-mesh for the optics, 133 bands, k·p interpolation between the k-points): 2.9 min on 4 vCPUs (AMD EPYC)."]}}